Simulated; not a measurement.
{"formula": "AgZn4Ga4", "space_group": "I4/mmm", "property": "relaxed structure and formation energy", "method": {"name": "r²SCAN", "program": "dft", "known_error": "On alloys and other crystals with few anions or none in our tests, it missed measured formation enthalpies by 0.05 eV per atom and volumes by 1.5% on average. Its competing phases and elements may have used any of our builds. Put on one zero, their energies agreed within 0.13 meV per atom in nine of ten, but about one magnetic run in fifty ended in another state."}, "notes": ["A learned potential took the relaxation's first steps, and DFT finished it. No distortion of lower symmetry was looked for, except any that an order of spins or orbitals brings, so the crystal may be unstable against one.", "The hull is built from a list of measured and predicted phases of these elements, in the same method. Most of those were relaxed by a learned potential and then loosely by DFT, which in a few left the potential's cell as it was.", "In our tests the cohesive energies of 22 transition metals missed by 0.4 eV per atom on average, and a compound carries its elements' errors in proportion.", "The states at the Fermi level are averaged over about 0.1 eV.", "The formation energy is relative to fcc Ag, hcp Zn and α-Ga.", "Our list of phases has no other structure of this formula, so none was compared."], "structure": {"cell": {"a": 8.515, "c": 3.98}, "sites": [["Ag", "2a", 0, 0, 0], ["Zn", "8h", 0.334, 0.334, 0], ["Ga", "8i", 0.3275, 0, 0]], "relaxed_in": "r²SCAN", "before_relaxation": {"source": "a calculated one from the Alexandria database", "space_group": "I4/mmm", "cell": {"a": 8.609, "c": 4.141}, "sites": [["Ag", "2a", 0, 0, 0], ["Zn", "8h", 0.3344, 0.3344, 0], ["Ga", "8i", 0.3302, 0, 0]]}}, "values": {"formation_energy_eV_per_atom": 0.098, "energy_above_hull_meV_per_atom": 117, "cohesive_energy_eV_per_atom": 2.14, "band_gap_eV": 0.0, "states_at_fermi_level_per_eV_per_atom": 0.29, "unenhanced_sommerfeld_coefficient_mJ_per_K2_per_mol_of_atoms": 0.68, "density_g_per_cm3": 7.46, "volume_Å3_per_atom": 16.03, "magnetic_order": "none", "dimensions_of_bonding": 3, "is_polar": false, "nearest_neighbours_Å": {"Ag–Ga": 2.79, "Zn–Ga": 2.8}, "neighbours": {"Ag": "4 Ga at 2.79 Å and 8 Zn at 2.82 Å [cuboctahedron]", "Zn": "6 Ga (4 at 2.80 and 2 at 2.84 Å), 2 Ag at 2.82 Å and 4 Zn (2 at 2.83 and 2 at 2.84 Å) [cuboctahedron]", "Ga": "1 Ag at 2.79 Å, 6 Zn (4 at 2.80 and 2 at 2.84 Å) and 5 Ga (4 at 2.88 and 1 at 2.94 Å) [cuboctahedron]"}, "shortest_distances_of_other_pairs_Å": {"Ag–Ag": 3.98}, "lowest_mixture_of_other_formulas": [{"formula": "AgZn5", "space_group": "P-62m", "share_of_atoms": 0.444, "formation_energy_eV_per_atom": -0.032, "structure_is_from": "OQMD"}, {"formula": "Ga", "share_of_atoms": 0.444}, {"formula": "AgZn2", "space_group": "Fd-3m", "share_of_atoms": 0.111, "formation_energy_eV_per_atom": -0.048, "structure_is_by_analogy": true}], "energy_above_that_mixture_meV_per_atom": 117}, "notes_on_the_results": {"notes": ["No lower state came from starting with parallel spins."]}, "run_times": {"relaxation_and_ground_state": ["The learned potential PET-MAD, first guess at the structure, which DFT may not use (9 atoms): 13 s on 4 vCPUs (AMD EPYC).", "r²SCAN single point, 5 runs (9 atoms): from 8 s (81 k-points, spin-polarised) to 16 s (648 k-points) on 4 vCPUs (AMD EPYC), summing to 64 s.", "r²SCAN relaxation, 2 runs (9 atoms): 11 s (320 k-points, 10 steps) and 14 s (648 k-points, 7 steps) on 16 vCPUs (AMD EPYC).", "r²SCAN single point with band energies (9 atoms, 320 k-points, bands at 150 k-points): 8 s on 16 vCPUs (AMD EPYC).", "Together these used 14 vCPU-minutes."]}}